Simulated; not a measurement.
{"formula": "SrLaCuTe2Se", "space_group": "Cmcm", "property": "lattice thermal conductivity", "of": {"temperature_K": 600}, "method": {"name": "the phonons' Boltzmann equation with three-phonon, four-phonon and isotope scattering, and wave-like tunnelling between branches, on forces from r²SCAN+rVV10", "program": "The DFT code, phono3py 4.13 and FourPhonon 1.3, with our own scripts for the force constants", "known_error": "In our tests near 300 K, some in PBEsol, crystals that were too anharmonic for this method or had imaginary modes came out at 0.3 to 4 times the measured value."}, "notes": ["The crystal is taken as perfectly ordered, and any mixing of its elements on one kind of site, as in a solid solution, would usually lower the conductivity, and greatly if their masses differ widely.", "Wavevectors q are in the reciprocal axes of the conventional cell. After ≡ comes the shortest equivalent one.", "The values leave out spin–orbit coupling.", "The remaining notes are on the crystal's structure and ground state.", "r²SCAN+rVV10 puts Cu's and Ag's filled d levels too high, so such a compound's gap is typically 0.6 to 1.1 eV too narrow, and can close.", "With spin–orbit coupling a gap in r²SCAN+rVV10 is usually too narrow, so it needn't be nearer the real one than the gap without."], "caution": "Some of these results are doubtful; see the notes after them.", "structure": {"cell": {"a": 4.362, "b": 14.297, "c": 11.221}, "sites": [["Sr", "4c", 0, 0.2703, 0.25], ["La", "4a", 0, 0, 0], ["Cu", "4c", 0, 0.5283, 0.25], ["Te", "8f", 0, 0.3499, 0.5748], ["Se", "4c", 0, 0.9298, 0.25]], "relaxed_in": "r²SCAN+rVV10", "starting_structure": "a calculated one from the Open Quantum Materials Database"}, "values": {"conductivity_W_per_m_K": null}, "ground_state": {"method": "r²SCAN+rVV10", "program": "dft", "energy_above_hull_meV_per_atom": 51, "magnetic_order": "none"}, "notes_on_the_results": {"notes": ["The conductivity isn't settled, since at 600 K the calculated widths of its phonons are on average 24.7% of their frequencies, counting none as over 100%, and we trust this perturbation theory only up to 8%. Without four-phonon scattering, whose calculated rates are unsure once they are so high, the mean width would be 14.3%. The fitted force constants give no imaginary phonon.", "The solution itself came to 0.50 W/(m K), as a mean over directions. That and the figures below may be far off, and count as no values. In our tests, crystals that were too anharmonic mostly came out at 0.4 to 0.9 times their measured conductivities, but CuI at 4 times. The force constants were fitted to the forces in 118 randomly displaced supercells, with Born charges found by perturbation theory with r²SCAN.", "By direction, the solution came to 0.62 W/(m K) along a, 0.43 along b and 0.47 along c.", "The heat capacity is 1.41 MJ/(m³ K). In displacements as large as classical thermal motion's, the cubic forces are 30% of the harmonic ones. The strongest bonds set that figure, which says little of a loosely held atom. Over all the modes, most of which carry little heat, the phonons' widths are on average 24.7% of their frequencies, and would be 14.3% without four-phonon scattering. Four-phonon collisions make 26% of the scattering of those that carry the heat.", "Half of the heat is carried by phonons below 31 cm⁻¹, and nine tenths below 102, in a spectrum that reaches 199. Half is carried by free paths of over 6.8 nm, in modes that hold 0.87% of the heat capacity. Half is carried by phonons that are faster than 1.6 km/s, and half by those that live longer than 3.7 ps. These medians follow whichever modes still carry the heat, so more scattering can raise them.", "By frequency, in steps of 20 cm⁻¹ from zero, the shares of the heat are 26, 40, 14, 4, 4, 4, 1 and 2%, with 4% above 160. By branch, counted from the lowest at each wavevector, the first 6 carry 28, 23, 23, 4, 2 and 0%, and the other 30 together 20%.", "These are the 8 modes with the largest shares of the heat on this mesh of 750 wavevectors, each with its number of equivalent wavevectors, its frequency, speed and lifetime, and their joint share: branch 3 at q = (0, 1/5, 0), ×2, 16 cm⁻¹, 3.3 km/s, 28 ps, 4.8%; branch 3 at q = (0, 0, 1/5), ×2, 22 cm⁻¹, 3.2 km/s, 16 ps, 3.5%; branch 1 at q = (1/15, 1/5, 1/5), ×8, 16 cm⁻¹, 1.8 km/s, 12 ps, 2.0%; branch 2 at q = (0, 0, 1/5), ×2, 12 cm⁻¹, 2.1 km/s, 21 ps, 2.0%; branch 1 at q = (1/15, 1/5, 0), ×4, 13 cm⁻¹, 1.8 km/s, 19 ps, 1.9%; branch 1 at q = (0, 1/5, 1/5), ×4, 14 cm⁻¹, 1.6 km/s, 21 ps, 1.9%; branch 3 at q = (1/15, 0, 1/5), ×4, 28 cm⁻¹, 3.4 km/s, 4.9 ps, 1.8%; branch 3 at q = (0, 1/5, 1/5), ×4, 25 cm⁻¹, 2.9 km/s, 6.7 ps, 1.8%. The modes nearest Γ also stand for the longer waves that the mesh misses, so their shares, and those of the lowest frequencies, depend on the mesh. The four-phonon rates are sampled at random, so the lifetime and share of a mode that is scattered mostly that way can be far off.", "It would be 29% higher without four-phonon scattering, the same with one isotope of each element, and the same by relaxation times. Tunnelling between modes gives 37% of it, or 0.19 W/(m K), which is left out of the shares of the heat above. Our own correction for the longest sound waves, which phono3py's mesh samples poorly, gives 8% of the conductivity. In grains of 100 nm, whose walls scatter every phonon, it is 0.46 W/(m K), or 92% as much. That includes 0.19 W/(m K) of tunnelling, which was calculated again with the walls' scattering added to the modes' widths. Of the heat in those grains, tunnelling aside, half is carried below 32 cm⁻¹ and nine tenths below 109, and the lowest three branches carry 70%. With tunnelling, the conductivity within such a grain is 0.58 W/(m K) along a, 0.38 along b and 0.42 along c. Tunnelling isn't calculated again for the mean values without four-phonon scattering and with one isotope of each element, but is held at 0.19 W/(m K).", "By the fitted force constants, the lowest optical mode at Γ is 45 cm⁻¹, with 40% of its kinetic energy on Te, 34% on La and 17% on Sr; and the lowest mode of the waves that double the cell, at the zone-boundary point q = (1, 0, 0) ≡ (0, 1, 0), is 18 cm⁻¹, with 48% of its kinetic energy on Te, 26% on Sr and 23% on La. Under 40 cm⁻¹ the fit can be off by tens of cm⁻¹, and can hide a weak instability. A mode can be low because its atoms are heavy, so these shares needn't show which atom is held most loosely.", "At 600 K its phonons are strongly damped. Heat then also shifts their frequencies, which is left out, and can change the value by a third or more.", "A separate calculation of its harmonic spectrum, by frozen waves, found no imaginary mode at its own wavevectors."]}, "run_times": {"this_property": ["Drawing of randomly displaced supercells: 2 s on 4 vCPUs (AMD EPYC).", "r²SCAN+rVV10 single point, 122 runs: from 9 s (36 atoms, 8 k-points) to 2.0 min (60 atoms, 12 k-points) on 16 vCPUs, summing to 47 min.", "r²SCAN DFPT permittivity and Born charges with their ground state (12 atoms, 80 k-points, further k-points of its own for the field's response): 2.3 min on 16 vCPUs (Intel Xeon).", "phono3py and FourPhonon, phonon Boltzmann transport with three-phonon scattering and randomly sampled four-phonon processes, after a fit of force constants to given forces (12 atoms, 750 three-phonon q-points): 3.4 min on 16 vCPUs (AMD EPYC).", "Together these used 14 vCPU-hours."]}}